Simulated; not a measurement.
{"formula": "KTaP2O6(P2O7)", "space_group": "P2_12_12_1", "property": "point defect", "of": {"defect": "Fe on Ta's site"}, "method": {"name": "r²SCAN supercell at one k-point, searched from several starting structures in PBEsol, corrected for its size, and set against HSE06's band edges", "program": "VASP 6.6.1, with our DFT code for the band edges and the permittivity, and pydefect 0.10.1 for the correction", "known_error": "Twenty-nine levels of Ti to Cu, nearly all in tetrahedral semiconductors, were 0.2 eV from measured ones on average, but both in gaps of over 3.5 eV were 0.8 too high; formation energies were 0.5 eV off for Schottky and Frenkel pairs, nearly all in halides, and a like calculation of neutral oxygen vacancies was 0.8 eV off."}, "notes": ["Charges from +1 to −3 were calculated, in a supercell of 152 atoms whose images lie 11.0 Å apart. There, at one mean-value k-point, away from Γ, VASP relaxed 27 defect structures with PBEsol, and then, with r²SCAN, the best at each charge that the defect held. A relaxation stops, often at its first step in the second functional, once it is predicted to gain under 4 meV more in the first or 8 meV in the second, and that gain is counted. One that runs out of steps may have up to 50 meV left. The size correction (after Kumagai and Oba) uses a static permittivity of 6.5 to 8.0 by axis.", "The band edges are HSE06's, by our DFT code, 5.4 eV apart. Aligned by the mean electrostatic potential, HSE06's valence-band top lies 0.82 eV below r²SCAN's, and its conduction-band bottom 0.31 eV above r²SCAN's, whose gap is 4.29 eV with the supercell's settings. These values leave out spin–orbit coupling, which narrows the ground state's gap by 0.11 eV. Unless it is said below, a deep level stays put while those edges move, so its depth changes by that edge's shift.", "Only the nearest neighbours are listed, so longer bonds may be left out.", "The remaining notes are on the crystal's structure and ground state.", "In a wide-gap oxide of Ti, V, Nb, Ta, Mo or W, the gap in r²SCAN is typically 0 to 15% below the measured edge of absorption, by our tests.", "With spin–orbit coupling a gap in r²SCAN is usually too narrow, so it needn't be nearer the real one than the gap without."], "caution": "Some of these results are doubtful; see the notes after them.", "structure": {"cell": {"a": 7.072, "b": 8.453, "c": 17.972}, "sites": [["K", "4a", 0.2402, 0.2006, 0.024], ["Ta", "4a", 0.2273, 0.7812, 0.7906], ["P", "4a", 0.0587, 0.7868, 0.073], ["P", "4a", 0.0803, 0.3921, 0.5729], ["P", "4a", 0.0992, 0.8418, 0.3207], ["P", "4a", 0.0984, 0.4005, 0.8344], ["O", "4a", 0.0083, 0.2688, 0.5119], ["O", "4a", 0.0052, 0.8328, 0.8542], ["O", "4a", 0.042, 0.557, 0.5543], ["O", "4a", 0.0523, 0.8414, 0.4], ["O", "4a", 0.0683, 0.3005, 0.2317], ["O", "4a", 0.0833, 0.8321, 0.7022], ["O", "4a", 0.0989, 0.399, 0.9158], ["O", "4a", 0.1168, 0.2394, 0.3828], ["O", "4a", 0.1346, 0.563, 0.7976], ["O", "4a", 0.15, 0.9361, 0.0919], ["O", "4a", 0.185, 0.9974, 0.2905], ["O", "4a", 0.1978, 0.6384, 0.0787], ["O", "4a", 0.2436, 0.7075, 0.2961]], "relaxed_in": "r²SCAN", "starting_structure": "a calculated one from the Materials Project"}, "values": {"stable_charges": null, "transition_levels": null, "formation_energy_with_fermi_level_at_valence_band_top_eV": null, "formation_energy_with_fermi_level_in_mid_gap_eV": null}, "ground_state": {"method": "r²SCAN", "program": "our DFT code", "energy_above_hull_meV_per_atom": 0, "magnetic_order": "none"}, "notes_on_the_results": {"notes": ["The defect's levels aren't settled, since at a charge of 0 and −3 a run didn't finish or didn't settle.", "The study goes on without counting those runs of the defect, so none of the numbers below is settled. That leaves no calculated state at a charge of −3, though one there may be stable. It may lie far lower, so any formation energy below may be far too high, and any charge beyond those that were calculated is a guess. As the Fermi level rises through the gap, the defect's charge goes from 0 to −1, then −2. (0/−1) lies 1.48 eV above the valence-band top and 3.95 eV below the conduction-band bottom. (−1/−2) lies 2.20 eV above the valence-band top and 3.23 eV below the conduction-band bottom.", "At a charge of −2, with five unpaired electrons and 87% of the atoms' spin on one Fe, it has 6 O at 1.95 to 2.05 Å, where Ta had 6 O at 1.92 to 2.00 Å. At a charge of −1, with four unpaired electrons and 83% of the atoms' spin on one Fe, it has 6 O at 1.90 to 2.01 Å, where Ta had 6 O at 1.92 to 2.00 Å. At a charge of 0, with three unpaired electrons and 82% of the atoms' spin on one Fe, it has 6 O at 1.82 to 1.90 Å, where Ta had 6 O at 1.92 to 2.00 Å.", "Formation energy, not settled: 2.05 eV with the Fermi level in mid-gap (3.80 eV at the valence-band top and −3.39 eV at the conduction-band bottom), under the conditions of growth that favour the defect most, with chemical potentials, counted from the elements at 0 K, of −4.42 eV for Fe and −9.90 eV for Ta, in equilibrium with O₂ gas at 1000 K and 1 bar, solid FeP₃O₉ from the Materials Project and solid KPO₃ from the Materials Project. Where the energy is below zero, the defect would form until it had moved the Fermi level.", "At a charge of −1 the defect can capture an electron from the conduction-band bottom, which frees 3.23 eV. Its luminescence isn't settled, since its levels aren't, so these numbers are only for information. The atoms then move, by 3.1 amu^½ Å in mass-weighted distance, and give 0.95 eV to phonons, so the emission peaks at 2.28 eV. Of that relaxation, 0.30 eV is the correction for the cell's size, mostly for the ions' polarisation beyond it. The motion and its forces are only those within the cell. By the forces that set off that motion, the phonons' mean energy is 92 meV, and so the Huang–Rhys factor is 10. That makes the band 0.70 eV wide at half its height in the cold, and 0.72 eV at 300 K. The two states' parabolas cross 1.4 eV up, which is the classical barrier to capture without light. Any error in HSE06's gap passes into these energies.", "At a charge of +1, 0 and −3 at least one starting structure didn't settle, or rearranged the whole cell, and is left out. Where Fe has a partly filled d or f shell, its levels are less sure, since r²SCAN misplaces such a shell.", "The remaining notes are on the crystal's structure and ground state.", "The ground state's band edges weren't searched for again with spin–orbit coupling, so its gap with that may be too wide."]}, "run_times": {"this_property": ["Our DFT code, HSE06 single point with band energies (76 atoms, 9 k-points, bands at 1 k-point): 7.1 min on 32 vCPUs (AMD EPYC).", "Our DFT code, r²SCAN single point with band energies (76 atoms, 16 k-points, bands at 4 k-points): 94 s on 16 vCPUs (Intel Xeon).", "Our DFT code, r²SCAN DFPT Γ-point phonons, permittivity and Born charges with their ground state (76 atoms, 8 k-points, further k-points of its own for the field's response): 23 min on 16 vCPUs (Intel Xeon).", "pydefect, finite-size charge corrections, 23 runs: 2 to 3 s each on 4 vCPUs, summing to 49 s.", "Its runs, timed or not, include those on the perfect crystal, and any on an element, but not those behind its hull of competing phases."]}}